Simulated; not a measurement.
{"formula": "BaSrMgP2", "space_group": "Cmc2_1", "property": "spin–orbit splittings at the band edges", "method": {"name": "r²SCAN with spin–orbit coupling", "program": "dft", "known_error": "In our tests on 11 semiconductors with no atom heavier than tellurium, r²SCAN's split-off energies were typically 5% under the measured ones (in Carrier and Wei, arXiv:cond-mat/0403409), while its gaps are usually too narrow, and its spin splittings have had only one test against measurement (Sakano et al., arXiv:1205.3005)."}, "notes": ["The bands, and so the gap, were made self-consistent with spin–orbit coupling, with no atom moved.", "Coordinates of k are in the reciprocal axes of the conventional cell.", "The remaining notes are on the crystal's structure and ground state.", "The gap in r²SCAN+rVV10 is typically 20 to 30% too narrow, by our tests."], "structure": {"cell": {"a": 4.344, "b": 16.009, "c": 8.121}, "sites": [["Ba", "4a", 0, 0.054, 0], ["Sr", "4a", 0, 0.2009, 0.3403], ["Mg", "4a", 0, 0.4037, 0.1381], ["P", "4a", 0, 0.1785, 0.7039], ["P", "4a", 0, 0.4456, 0.8125]], "relaxed_in": "r²SCAN+rVV10", "starting_structure": "a calculated one, made by putting other elements into a structure from the Materials Project or the Crystallography Open Database and relaxing it with the learned potential PET-OMat"}, "values": {"r²SCAN_gap_without_the_coupling_eV": 1.46, "r²SCAN_gap_with_the_coupling_eV": 1.45, "valence_top_at": "Γ", "conduction_bottom_at": "zone-boundary point k = (0, 1, 0)", "valence_spin_splitting_meV": 0, "valence_spin_splitting_coefficient_α_eV_Å": 0.13, "conduction_spin_splitting_meV": 0, "conduction_spin_splitting_coefficient_α_eV_Å": "under 0.05"}, "ground_state": {"method": "r²SCAN+rVV10", "program": "dft", "energy_above_hull_meV_per_atom": 49, "magnetic_order": "none"}, "notes_on_the_results": {"notes": ["Without the coupling, the valence edge at Γ has three levels within 266 meV. With it, the second pair of levels there lies 167 meV lower than the first, and the third 274 meV lower. The closest fit to one threefold level has a split-off energy of 49 meV. That doesn't count as a value, since unrelated levels can fit so small an energy by chance.", "Without the coupling, the conduction edge isn't a threefold level that lies clear of the other bands, so it gets no split-off energy.", "Spins at the valence edge: the band's two branches lie within 1 meV of each other. Near Γ they part by 2αk, with a linear coefficient α of 0.13 eV Å along [1 0 0] and next to nothing across it. The spins keep mostly to one axis, along [0 1 0]. Their component along it makes up 100% of their squared length, with each direction of k weighted by its splitting squared. Rashba's pattern makes up 55% of the spins' squared length, with the same weights.", "Spins at the conduction edge: the band's two branches lie within 1 meV of each other. Near the zone-boundary point k = (0, 1, 0) they have no splitting that is linear in k, or one with a coefficient under 0.05 eV Å. The fit gives about 0.032, which is too small to be resolved here.", "The remaining notes are on the crystal's structure and ground state.", "The crystal lies 49 meV per atom above another structure of this formula, one from OQMD in space group Cmc2_1 too but with its atoms arranged differently."]}, "run_times": {"this_property": ["r²SCAN single point, 2 runs (10 atoms): 11 s (40 k-points) and 18 s (160 k-points) on 4 vCPUs (AMD EPYC).", "r²SCAN single point with band energies, 2 runs (10 atoms, 40 k-points): 11 s (bands at 8 k-points) and 21 s (bands at 45 k-points) on 4 vCPUs (AMD EPYC).", "r²SCAN+SOC single point with band energies (10 atoms, 40 k-points, with a search for the band edges over many further k-points): 32 s on 16 vCPUs (AMD EPYC).", "Together these used 13 vCPU-minutes."]}}